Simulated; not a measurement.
{"formula": "K2Ba2US6", "space_group": "C2/m", "property": "relaxed structure and formation energy", "method": {"name": "r²SCAN+rVV10", "program": "dft", "known_error": "On compounds of Pa to Cm in our tests, with or without rVV10, it missed over 50 measured formation enthalpies by 0.07 to 0.08 eV per atom and 147 volumes by 2.2% on average. Its competing phases and elements may have used any of our builds. Put on one zero, their energies agreed within 0.13 meV per atom in nine of ten, but about one magnetic run in fifty ended in another state."}, "notes": ["A learned potential took the relaxation's first steps, and DFT finished it. No distortion of lower symmetry was looked for, except any that an order of spins or orbitals brings, so the crystal may be unstable against one.", "The values with spin–orbit coupling rest on a further run, with no atom moved. All the others leave it out. With Pa to Cm we haven't tested the coupling's effect on the formation energy against measurement, and it can differ much between functionals and between programs.", "The hull is built from a list of measured and predicted phases of these elements, in the same method. Most of those were relaxed by a learned potential and then loosely by DFT, which in a few left the potential's cell as it was.", "In our tests the cohesive energies of Th to Cm missed by up to 1 eV per atom.", "A label such as S1 counts that element's sites, in the structure's order.", "The formation energy is relative to bcc K, bcc Ba, α-U and orthorhombic S₈.", "Our list of phases has no other structure of this formula, so none was compared.", "Uranium has no stable isotope, so this crystal is radioactive.", "The gap in r²SCAN+rVV10 is typically 20 to 30% too narrow, by our tests.", "With spin–orbit coupling a gap in r²SCAN+rVV10 is usually too narrow, so it needn't be nearer the real one than the gap without."], "structure": {"cell": {"a": 7.754, "b": 12.764, "c": 7.568, "beta": 109.88}, "sites": [["K", "4g", 0, 0.1766, 0], ["Ba", "4h", 0, 0.3388, 0.5], ["U", "2c", 0, 0, 0.5], ["S", "4i", 0.198, 0, 0.2905], ["S", "8j", 0.2087, 0.1434, 0.7061]], "relaxed_in": "r²SCAN+rVV10", "before_relaxation": {"source": "a calculated one from the Alexandria database", "space_group": "C2/m", "cell": {"a": 7.802, "b": 12.934, "c": 7.806, "beta": 108.21}, "sites": [["K", "4g", 0, 0.166, 0], ["Ba", "4h", 0, 0.3374, 0.5], ["U", "2c", 0, 0, 0.5], ["S", "4i", 0.2051, 0, 0.2979], ["S", "8j", 0.2011, 0.1422, 0.6987]]}}, "values": {"formation_energy_eV_per_atom": -1.809, "energy_above_hull_meV_per_atom": 104, "cohesive_energy_eV_per_atom": 4.61, "band_gap_eV": 1.21, "gap_is_direct": true, "least_direct_gap_eV": 1.21, "density_g_per_cm3": 3.69, "volume_Å3_per_atom": 32.02, "magnetic_order": "none", "formation_energy_with_spin_orbit_eV_per_atom": -1.826, "band_gap_with_spin_orbit_eV": 1.05, "least_direct_gap_with_spin_orbit_eV": 1.07, "dimensions_of_bonding": 3, "is_polar": false, "nearest_neighbours_Å": {"U–S": 2.55, "Ba–S": 3.09, "K–S": 3.16}, "neighbours": {"K": "6 S (2 at 3.16, 2 at 3.19 and 2 at 3.45 Å) [KS₆ octahedron, angles 70 to 99°]", "Ba": "6 S (2 at 3.09, 2 at 3.12 and 2 at 3.16 Å) [BaS₆ octahedron, angles 70 to 104°]", "U": "6 S (2 at 2.55 and 4 at 2.59 Å) [US₆ octahedron]", "S1": "1 U at 2.55 Å, 2 Ba at 3.12 Å and 2 K at 3.16 Å", "S2": "1 U at 2.59 Å, 2 Ba at 3.09 and 3.16 Å and 2 K at 3.19 and 3.45 Å"}, "lowest_mixture_of_other_formulas": [{"formula": "KBa3US6", "space_group": "R-3c", "share_of_atoms": 0.667, "formation_energy_eV_per_atom": -2.162, "structure_is_by_analogy": true}, {"formula": "K3US4", "space_group": "P2/c", "share_of_atoms": 0.242, "formation_energy_eV_per_atom": -1.636, "structure_is_from": "Alexandria"}, {"formula": "K2S5", "space_group": "P2_12_12_1", "share_of_atoms": 0.053, "formation_energy_eV_per_atom": -0.723, "structure_is_from": "the Materials Project"}, {"formula": "K2S3", "space_group": "Cmc2_1", "share_of_atoms": 0.038, "formation_energy_eV_per_atom": -0.972, "structure_is_from": "the Materials Project"}], "energy_above_that_mixture_meV_per_atom": 104}, "notes_on_the_results": {"notes": ["Through its 6 S, Ba shares edges with 3 Ba and 3 U. Through its 6 S, U shares edges with 6 Ba. That count leaves out K.", "No moments survive from a start with parallel spins.", "The band gap is direct, at the zone-boundary point k = (0.5, 0.5, −0.5). The conduction bands are as low at the zone-boundary point k = (0, 1, 0.5), to within 0.01 eV. Here k is in the reciprocal axes of the conventional cell."]}, "run_times": {"relaxation_and_ground_state": ["The learned potential PET-OMat, first guess at the structure, which DFT may not use (11 atoms): 5 s on 4 vCPUs (AMD EPYC).", "r²SCAN+rVV10 single point, 2 runs (11 atoms, 3×3×3 k-mesh): 9 s and 18 s (spin-polarised) on 4 vCPUs (Intel Xeon).", "r²SCAN+rVV10 single point (11 atoms, 5×5×5 k-mesh): 13 s on 16 vCPUs (Intel Xeon).", "r²SCAN+rVV10 relaxation (11 atoms, 3×3×3 k-mesh, 8 steps): 58 s on 16 vCPUs (Intel Xeon).", "r²SCAN+rVV10 single point with band energies (11 atoms, 3×3×3 k-mesh, bands at 73 k-points): 11 s on 16 vCPUs (Intel Xeon).", "r²SCAN+rVV10 single point with band energies (11 atoms, 3×3×3 k-mesh, bands at 23 k-points): 18 s on 4 vCPUs (Intel Xeon).", "r²SCAN+rVV10+SOC single point with band energies, 2 runs (11 atoms, 3×3×3 k-mesh): 11 s (with a search for the band edges over many further k-points) and 14 s (bands at 10 k-points) on 16 vCPUs (Intel Xeon).", "Together these used 32 vCPU-minutes."]}}